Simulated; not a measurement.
{"formula": "Y2Pt2Ga", "space_group": "Immm", "property": "electric field gradients and quadrupole couplings", "method": {"name": "r²SCAN", "program": "dft", "known_error": "These runs use's own PAW data, which differ from the ground state's."}, "notes": ["The gradients are for atoms at rest. Vzz is the tensor's principal value of largest size. A coupling is the size of eQVzz/h, for the isotope's tabulated quadrupole moment Q (Stone, IAEA, INDC(NDS)-0833, 2021).", "Spin–orbit coupling is left out, which can move the gradients at and beside Pt. In our tests it moved some heavy elements' by next to nothing, and Bi's in Bi₂Se₃ by over half.", "We haven't compared a gradient at Pt with measurement, so the known error doesn't cover it."], "caution": "Some of these results are doubtful; see the notes after them.", "values": {"sites": {"Y": {"Vzz_1e21_V_per_m2": 4.23, "asymmetry": 0.98}, "Pt": {"Vzz_1e21_V_per_m2": 34.3, "asymmetry": 0.39, "Vzz_axis": "along c"}, "Ga": {"Vzz_1e21_V_per_m2": 6.19, "asymmetry": 0.88, "isotope": "69Ga", "quadrupole_coupling_size_MHz": 25.6, "highest_NQR_line_MHz": 14.3}}}, "structure": {"cell": {"a": 4.331, "b": 5.632, "c": 8.464}, "sites": [["Y", "4i", 0, 0, 0.3016], ["Pt", "4g", 0, 0.2605, 0], ["Ga", "2b", 0, 0.5, 0.5]], "relaxed_in": "r²SCAN", "starting_structure": "a calculated one from the Alexandria database"}, "ground_state": {"method": "r²SCAN", "program": "dft", "energy_above_hull_meV_per_atom": 77, "magnetic_order": "none"}, "notes_on_the_results": {"notes": ["By Löwdin's projections in the DFT code, Pt's d orbitals hold 8.99 electrons, and dxy + dx²−y² − (dxz + dyz)/2 − dz² is −0.07, with z along the axis of Vzz. These counts move charge from anions to cations, so they compare only between sites with like neighbours, and to about 0.03 electron. A positive imbalance makes Vzz more positive, but uneven p orbitals, which aren't counted, often outweigh it.", "The gradient at Pt is what is left of large parts that cancel.", "At Y and Ga, a coarser mesh of k-points may change the gradient by up to a quarter, or by 0.04 × 10²¹ V/m² where it is small.", "Where the asymmetry is near 1, Vzz's sign and axis say little."]}, "run_times": {"this_property": ["r²SCAN single point with electric field gradients (5 atoms, 4,000 k-points): 41 s on 4 vCPUs (Intel Xeon).", "r²SCAN single point with electric field gradients on a coarser k-mesh as a check (5 atoms, 1,944 k-points): 30 s on 4 vCPUs (Intel Xeon).", "r²SCAN single point (5 atoms, 864 k-points): 37 s on 4 vCPUs (Intel Xeon).", "Together these used 7.2 vCPU-minutes."]}}